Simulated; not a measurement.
{"formula": "Ni3Zn", "space_group": "Pm-3m", "property": "optical response and colour of a metal", "method": {"name": "r²SCAN", "program": "dft", "known_error": "In our tests on 21 metals, its reflectance near 633 nm missed the measured one by 4 percentage points in the median, but by 19 to 28 in copper, TiN and AuAl₂, and in an earlier test by 38 in VN."}, "notes": ["The spectrum is that of independent particles, without local fields or spin–orbit coupling. The free electrons' damping isn't calculated, but taken as 0.1 eV. The transitions between bands are smeared by 0.1 eV, and their lifetimes, which would smooth peaks and dips, are left out.", "A reflectance is a flat surface's at normal incidence, and the colour is that of its mirror reflection in daylight. They and ε are means over polarisations. The film is free-standing and has that mean ε, and the sunlight is AM1.5G. The sphere is far smaller than the wavelength, and a value for a range is a mean over photon energy.", "These are the figures of the magnetic order that is given, and can change much with that order. The plasma energy and colour can be far off if the moments are false.", "The lowest plasmon is taken as the first energy at which ε₁ rises through zero with an ε₂ under 2, or under 5 if that zero is sharp. The strongest peak of energy loss can lie far higher. Over 8 eV ε₁ often grazes zero, so the plasmon can be many eV wide, and another zero could have counted. Its energy hasn't been tested against measurement.", "The remaining notes are on the crystal's structure and ground state.", "r²SCAN can give a metal moments that are too large, or that the real one lacks, and can choose the wrong order."], "values": {"unscreened_plasma_energy_of_free_electrons_eV": 5.52, "lowest_plasmon_eV": 11.0, "interband_onset_eV": null, "reflectance_percent": {"450 nm": 61, "550 nm": 68, "633 nm": 67, "650 nm": 67}, "permittivity_at_633_nm": {"ε1": -12, "ε2": 20}, "interband_ε2": {"0.5 eV": 52, "0.75 eV": 67, "1 eV": 70, "1.25 eV": 36, "1.5 eV": 23, "2 eV": 19, "3 eV": 8.6, "5 eV": 7.6}, "plasmonic_quality_−ε1/ε2_at_633_nm": 0.58, "colour_CIELAB": {"L*": 85, "a*": -2, "b*": 5, "C*": 5}, "sunlight_absorbed_by_an_opaque_piece_percent": 30, "daylight_through_a_10_nm_film_percent": 24, "absorption_of_a_small_sphere_in_water_um2_per_um3": {"400 to 700 nm": 19, "700 to 1350 nm": 3.5}, "mean_interband_ε2_from_800_to_2500_nm": 51}, "structure": {"cell": {"a": 3.532}, "sites": [["Ni", "3c", 0, 0.5, 0.5], ["Zn", "1a", 0, 0, 0]], "relaxed_in": "r²SCAN", "starting_structure": "a calculated one from the Open Quantum Materials Database"}, "ground_state": {"method": "r²SCAN", "program": "dft", "energy_above_hull_meV_per_atom": 22, "magnetic_order": "ferromagnetic"}, "notes_on_the_results": {"notes": ["The mean ε₁ first rises through zero at 3.69 eV, but with an ε₂ of 7.1 that is too damped to count as a plasmon. The lowest zero that is sharp, or has little loss, is the plasmon at 11.00 eV.", "Up to 8 eV, the mean ε₂ of the transitions between bands has local peaks of 78 at 0.9 eV and 10 at 4.2 eV. It is already over 1 at 0.3 eV, the lowest energy that is looked at, so no onset is given. A clear window, in which it stays under 1 just above the plasmon, is looked for only where the plasmon lies under 5 eV.", "Between 0.5 and 5 eV, a small sphere of it in water absorbs with its most prominent peak at 3.43 eV, where its cross-section for each volume is 54 μm² per μm³ and ε is −2.3 + 6.5i. By 5 eV that cross-section has risen further, to 70. The sphere's plasmon needs ε₁ near −3.5 and a small ε₂."]}, "run_times": {"this_property": ["r²SCAN single point with independent-particle optics (4 atoms, 4,394 k-points, 67 bands, k·p interpolation between the k-points, spin-polarised): 2.2 min on 4 vCPUs (Intel Xeon)."]}}